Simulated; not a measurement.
{"title": "First ligand exchange, on hydroxylated monoclinic HfO₂(-111), with 2.3 terminal OH and 2.3 bridging OH per nm²: NiCp₂ binds at O–H and loses Cp as CpH", "sort": "first ligand exchange", "process": "Steps of this sort occur in a precursor's half-cycle of atomic layer deposition. These molecules and this surface are one of many combinations that were calculated for comparison, and need not be a working process.", "equation": "O–H* + NiCp₂ → O–Ni(C₅H₅)* + CpH", "notation": "A star marks what is bound to the surface. Cp is cyclopentadienyl.", "surface": "hydroxylated monoclinic HfO₂(-111), with 2.3 terminal OH and 2.3 bridging OH per nm²", "molecules": ["NiCp₂, bis(cyclopentadienyl)nickel", "CpH, cyclopentadiene"], "series": [{"series": "on several surfaces: NiCp₂ binds at X–H and loses Cp as CpH", "what_changes": "the surface", "here": "hydroxylated monoclinic HfO₂(-111), with 2.3 terminal OH and 2.3 bridging OH per nm²"}, {"series": "on hydroxylated monoclinic HfO₂(-111), with 2.3 terminal OH and 2.3 bridging OH per nm²: M(C₅H₅)₂ binds at O–H and loses Cp as CpH", "what_changes": "the central atom M", "here": "Ni"}, {"series": "on hydroxylated monoclinic HfO₂(-111), with 2.3 terminal OH and 2.3 bridging OH per nm²: NiL₂ binds at O–H and loses L as HL", "what_changes": "the ligand L", "here": "Cp"}], "method": {"slab": "The slab was cut from the bulk crystal, with 3 trilayers, of which the lowest is held. Water was split on it, at places that were sought with the learned potential PET-MAD and ranked in r²SCAN+rVV10. Its back has the same ending, which is held too. The cell has r²SCAN+rVV10's own lattice constants. A terminal OH can lean over to bridge two Hf at almost no change of energy, so an adsorbate can move it. On the like face of ZrO₂ every OH is bridging. For this record DFT relaxed all but the 45 held atoms of the slab's 126 (Hf₃₆H₁₂O₇₈), in a periodic cell of 11.87 by 12.09 Å at 114° (1.31 nm²) that is 30 Å high.", "dft": "Plane-wave PAW DFT in our DFT code, with a cutoff of 540 eV (around which the plane waves fade out), the Γ point alone, Gaussian smearing of 0.01 eV and a dipole correction. Each gas is one molecule in a box, at the same cutoff. Structures were converged on r²SCAN+rVV10's own forces, to 0.03 eV/Å unless a doubt says otherwise, by our optimiser, in which a learned potential only chooses the next point. Each energy is then a single point with a search for lower electronic states, magnetic ones included. The values in HSE06-D3(BJ), rev-vdW-DF2, RPBE and ωB97M-V are such single points on r²SCAN+rVV10's structures, and not those methods' own minima or saddles. RPBE has no dispersion term, so can put a state that dispersion binds, as it does a large adsorbed molecule, far too high.", "search": "Paths were searched with the potential PET-MAD (PET-MAD-S 1.6, learned from r²SCAN without spin), with D3(BJ) added. From 26 choices of reacting atoms it relaxed 219 poses with the bonds half made, tried to climb from 40 of them to saddles, and drove the bonds from 20 other starts, and found 45 paths, repeats included. The choices were of these sorts: at an OH bonded to one Hf, with that group's own hydrogen; at an OH bonded to two Hf, with that group's own hydrogen; at an OH bonded to two Hf, with the proton of a neighbour, an OH bonded to one Hf; at an OH bonded to one Hf, with the proton of a neighbour, an OH bonded to two Hf; at an O atom bonded to three Hf, with the proton of a neighbour, an OH bonded to two Hf; at an O atom bonded to three Hf, with the proton of a neighbour, an OH bonded to one Hf; at an OH bonded to one Hf, with that group's own hydrogen, from a start that also touches an O atom bonded to three Hf; at an OH bonded to two Hf, with that group's own hydrogen, from a start that also touches an OH bonded to one Hf; and 2 more. A second learned potential made 192 further searches for saddles and relaxed 200 poses of the adsorbed gas. 8 of the lowest paths were then tried in DFT. The record gives one that runs downhill from the gas if there is one, and otherwise the lowest, preferring those without side reactions. Each saddle has a negative curvature in DFT, and was followed down on both sides. A lower path, or another reaction altogether, may exist. Any barrier between the gas and the path's start wasn't searched for in DFT.", "zero_point_terms": "They are harmonic, from the vibrations of 17 atoms at and around the reacting bonds, with all the others held. Each is for r²SCAN+rVV10's own states, and needn't suit a method whose value is between others. None is given for a value whose free molecule isn't wholly among those atoms.", "warnings": "The optimiser's points go through the program's interface for dynamics, which can warn of a trajectory's energy whenever the search jumps to an unrelated structure. A real change of electronic state at a given structure shows against its single point, and is then listed as a doubt."}, "known_errors": ["This sort of step missed our check against measurements. Against 4 measured apparent activation energies, of silanes with silica's OH and of water with Al–CH₃, with zero-point terms added, r²SCAN+rVV10 was off by 0.27 eV on average (31% of their mean size), and too low in 2. On the same structures the error was 0.26 eV (30%) in HSE06-D3(BJ), 0.28 eV (33%) in rev-vdW-DF2, 0.48 eV (56%) in RPBE. Of 5 differences over 0.3 eV between those cases, r²SCAN+rVV10 had the right sign in 3, and was off by 0.45 eV (55%) on average. One reference was measured in supercritical CO₂, and one is our slope through two measured rates. No barrier of a metal precursor, or on a nitride, was checked. As a rough test of energies, one molecule's ligand exchanges in r²SCAN+rVV10 released this share of a whole cycle's measured heat, which includes the film's condensation: 72% for Al₂O₃.", "In 97 random steps of this kind, searched with one potential, a second search with twice the tries found a path more than 0.1 eV lower, or one with no barrier, in 16, where barriers averaged 0.9 eV. Three slower ones hadn't ended, and neither search can find a mechanism that wasn't among its routes.", "On our structures, mostly of non-metals, VASP's single points repeated 133 of r²SCAN+rVV10's barriers to 0.008 eV on average (1% of their mean size), and 159 reaction energies to 0.012 eV (1%). A finer k-mesh moved such values by under 0.01 eV on average (under 1%), and by 0.17 eV at most.", "Energies are electronic ones, extrapolated to no smearing, with no zero-point, thermal or entropy terms and no spin–orbit coupling. They hold for this slab and coverage, and the slab's size wasn't varied for this case."], "doubts": ["Some of these results are doubtful; see the notes after them."], "reacting_bonds": {"site_and_mechanism": "at an OH bonded to one Hf, with that group's own hydrogen, from a start that also touches an O atom bonded to three Hf", "bonds_to_form": ["H124–C128", "Ni127–O121"], "bonds_to_break": ["O121–H124"], "pairs_that_the_search_drew_together": ["Ni127–O109"], "bonds_free_to_break_or_stay": ["Ni127–C128", "Ni127–C129", "Ni127–C130", "Ni127–C131", "Ni127–C132"]}, "outcome": "Two saddles were found on the path.", "values": [{"quantity": "barrier", "definition": "The energy of saddle 2 less that of intermediate 2. It's the path's largest rise from a minimum to a later saddle. In RPBE, another of the path's saddles or minima gives a larger value, which is the one given.", "eV": {"r²SCAN+rVV10": 1.26, "HSE06-D3(BJ)": 1.39, "rev-vdW-DF2": 1.06, "RPBE": 1.4, "ωB97M-V": 1.53}, "agreement": "The slab's 4 methods with dispersion span 0.47 eV, or 37% of r²SCAN+rVV10's value.", "zero_point_term_to_add_eV": {"r²SCAN+rVV10": -0.17}}, {"quantity": "saddle's energy from the gas", "definition": "The energy of saddle 1 less that of the reactants apart. It's negative where the saddle lies below the gas's level. In HSE06-D3(BJ), RPBE and ωB97M-V, another of the path's saddles or minima gives a larger value, which is the one given.", "eV": {"r²SCAN+rVV10": 0.17, "HSE06-D3(BJ)": 0.11, "rev-vdW-DF2": 0.35, "RPBE": 1.74, "ωB97M-V": 0.4}, "agreement": "The slab's 4 methods with dispersion agree on the sign, and span 0.29 eV, or 171% of r²SCAN+rVV10's value. RPBE, without dispersion, has the same sign as r²SCAN+rVV10."}, {"quantity": "reverse barrier, out of an earlier well", "definition": "The energy of saddle 1 less that of intermediate 2. It's the largest such rise on the way back from the path's end. In RPBE, another of the path's saddles or minima gives a larger value, which is the one given. Intermediate 2 comes before the step's own change is complete, and from the path's end back to it the largest rise is only 0.56 eV in r²SCAN+rVV10.", "eV": {"r²SCAN+rVV10": 1.33, "HSE06-D3(BJ)": 1.31, "rev-vdW-DF2": 1.33, "RPBE": 0.79, "ωB97M-V": 1.31}, "agreement": "The slab's 4 methods with dispersion span 0.02 eV, or 2% of r²SCAN+rVV10's value.", "zero_point_term_to_add_eV": {"r²SCAN+rVV10": -0.03}}, {"quantity": "largest rise", "definition": "Each method's own largest rise from one state to a later one, between the reactants and the products, among the states that it calculated. In r²SCAN+rVV10 it's from intermediate 2 to saddle 2.", "eV": {"r²SCAN+rVV10": 1.26, "HSE06-D3(BJ)": 1.45, "rev-vdW-DF2": 1.06, "RPBE": 1.74, "ωB97M-V": 1.53}, "agreement": "The slab's 4 methods with dispersion span 0.47 eV, or 37% of r²SCAN+rVV10's value.", "zero_point_term_to_add_eV": {"r²SCAN+rVV10": -0.17}}, {"quantity": "adsorption energy", "definition": "The energy of the adsorbed complex less that of the reactants apart. It's negative where the gas binds, before it reacts. Only places near the reacting sites were searched.", "eV": {"r²SCAN+rVV10": -0.92, "HSE06-D3(BJ)": -0.97, "rev-vdW-DF2": -0.71, "RPBE": 0.35, "ωB97M-V": -0.95}, "agreement": "The slab's 4 methods with dispersion agree on the sign, and span 0.26 eV, or 28% of r²SCAN+rVV10's value. RPBE, without dispersion, has the opposite sign to r²SCAN+rVV10."}, {"quantity": "reaction energy", "definition": "The energy of the products apart less that of the reactants apart. It's negative where the step releases energy. The surface after was relaxed from this path's end, and may not be in its lowest form.", "eV": {"r²SCAN+rVV10": 0.09, "HSE06-D3(BJ)": 0.17, "rev-vdW-DF2": -0.06, "RPBE": 0.76, "ωB97M-V": 0.25}, "agreement": "The slab's 4 methods with dispersion disagree on the sign, and span 0.31 eV. RPBE, without dispersion, has the same sign as r²SCAN+rVV10."}, {"quantity": "reaction energy to the lowest product found", "definition": "The same equation's energy, to the lowest product of a separate search over sites and conformers, which a learned potential proposed and DFT relaxed. No path to that product was calculated. This case's series take this value. Its route or site, before it relaxed: at an OH bonded to one Hf, with the proton of a neighbour, an OH bonded to two Hf. In it O115 is bonded to Hf108 and Hf92; O121 is bonded to H124, Ni127 and Hf97; Ni127 is bonded to O121, O109, C138, C142, C140, C141 and C139.", "eV": {"r²SCAN+rVV10": -0.1, "HSE06-D3(BJ)": -0.1, "rev-vdW-DF2": -0.23, "RPBE": 0.54, "ωB97M-V": -0.03}, "agreement": "The slab's 4 methods with dispersion agree on the sign, and span 0.20 eV. RPBE, without dispersion, has the opposite sign to r²SCAN+rVV10."}, {"quantity": "reaction energy before anything leaves", "definition": "The energy of the path's end less that of the reactants apart.", "eV": {"r²SCAN+rVV10": -0.46, "HSE06-D3(BJ)": -0.5, "rev-vdW-DF2": -0.51, "RPBE": 0.96, "ωB97M-V": -0.35}, "agreement": "The slab's 4 methods with dispersion agree on the sign, and span 0.16 eV, or 35% of r²SCAN+rVV10's value. RPBE, without dispersion, has the opposite sign to r²SCAN+rVV10."}, {"quantity": "desorption energy of what leaves", "definition": "The energy of the products apart less that of the path's end. It includes the surface's relaxation afterwards, and no barrier to it was searched for.", "eV": {"r²SCAN+rVV10": 0.55, "HSE06-D3(BJ)": 0.66, "rev-vdW-DF2": 0.44, "RPBE": -0.2, "ωB97M-V": 0.6}, "agreement": "The slab's 4 methods with dispersion agree on the sign, and span 0.22 eV, or 40% of r²SCAN+rVV10's value. RPBE, without dispersion, has the opposite sign to r²SCAN+rVV10.", "zero_point_term_to_add_eV": {"r²SCAN+rVV10": -0.03}}], "rate_constants": {"about": "log₁₀ of rates in s⁻¹ over one saddle at one site, by harmonic transition-state theory. Each takes its method's energies, and r²SCAN+rVV10's quantum vibrations of the atoms that the zero-point terms cover, with those under 50 cm⁻¹ raised to that. The spread is that of the methods with dispersion. It isn't the whole error, since tunnelling, other paths, anharmonic motion and the other atoms' entropy are left out. None is given where a barrier is too low for the theory, or from a molecule that the method binds by under 3kT. They haven't been checked against measurements, and aren't rates of growth or etching.", "tables": [{"of": "From intermediate 2 over saddle 2. In RPBE another saddle or minimum gives a larger rise, so there the step is probably slower.", "rates": [{"celsius": 100, "log10_per_second": {"r²SCAN+rVV10": -1.4, "HSE06-D3(BJ)": -3.2, "rev-vdW-DF2": 1.3, "RPBE": null, "ωB97M-V": -5.0}, "spread_in_decades": 6.3}, {"celsius": 200, "log10_per_second": {"r²SCAN+rVV10": 1.8, "HSE06-D3(BJ)": 0.4, "rev-vdW-DF2": 4.0, "RPBE": null, "ωB97M-V": -1.1}, "spread_in_decades": 5.1}, {"celsius": 300, "log10_per_second": {"r²SCAN+rVV10": 3.9, "HSE06-D3(BJ)": 2.7, "rev-vdW-DF2": 5.7, "RPBE": null, "ωB97M-V": 1.5}, "spread_in_decades": 4.2}, {"celsius": 400, "log10_per_second": {"r²SCAN+rVV10": 5.4, "HSE06-D3(BJ)": 4.4, "rev-vdW-DF2": 6.9, "RPBE": null, "ωB97M-V": 3.3}, "spread_in_decades": 3.6}]}, {"of": "Backwards from intermediate 2 over saddle 1. In RPBE another saddle or minimum gives a larger rise, so there the step is probably slower.", "rates": [{"celsius": 100, "log10_per_second": {"r²SCAN+rVV10": -4.3, "HSE06-D3(BJ)": -4.0, "rev-vdW-DF2": -4.2, "RPBE": null, "ωB97M-V": -4.0}, "spread_in_decades": 0.3}, {"celsius": 200, "log10_per_second": {"r²SCAN+rVV10": -0.5, "HSE06-D3(BJ)": -0.2, "rev-vdW-DF2": -0.4, "RPBE": null, "ωB97M-V": -0.2}, "spread_in_decades": 0.3}, {"celsius": 300, "log10_per_second": {"r²SCAN+rVV10": 2.0, "HSE06-D3(BJ)": 2.2, "rev-vdW-DF2": 2.0, "RPBE": null, "ωB97M-V": 2.2}, "spread_in_decades": 0.2}, {"celsius": 400, "log10_per_second": {"r²SCAN+rVV10": 3.8, "HSE06-D3(BJ)": 3.9, "rev-vdW-DF2": 3.8, "RPBE": null, "ωB97M-V": 4.0}, "spread_in_decades": 0.2}]}]}, "notes": ["Where two minima follow each other on the path, the saddle between them wasn't located. They can differ in conformation or in bonding.", "The first search's path had its top at +0.17 eV from the reactants apart in r²SCAN+rVV10, and a saddle at which none of the step's bonds was clearly changing. So the search was repeated from another seed. That gave a path whose saddles and end reach +0.28 eV, and whose last energy, with any further reactions, is -0.17 eV. It was less sound or not clearly better, so this record gives the first. The first's last energy is +0.09 eV."], "states": {"about": "All of these are r²SCAN+rVV10's, unless a key names another method. An atom's number is its place in the cell, and a bonded neighbour is any atom within about 1.3 times the sum of the covalent radii, which at a saddle can be a mere contact. Energies count from the surface before the step, with any arriving gas far away. An imaginary wavenumber is from DFT's curvature along a direction that the optimiser's model gave, so its size is a lower limit. Stiff vibrations are the harmonic ones above 1300 cm⁻¹, of the atoms around the reacting bonds alone. Atoms' moments are Hirshfeld's. A slab's gap and edges are those of the whole thin slab at its k-points, surface states and underside included, so they aren't the material's own. Where a molecule has no bound empty level, its LUMO is a state of its box. The dipole is the whole cell's, and is positive where its positive end is on top.", "in_order": [{"state": "the surface before the step", "is": "a minimum", "lengths_Å": {"O121–H124": 0.96}, "stiff_vibrations_per_cm": [3843], "bonded_neighbours_Å": {"O109": "Hf107 2.16, Hf100 2.16, Hf97 2.19", "O121": "H124 0.96, Hf97 2.03", "H124": "O121 0.96"}, "bader_charges_e": {"O109": -1.38, "O121": -1.25, "H124": 0.57}, "gap_eV": {"r²SCAN+rVV10": 4.86, "HSE06-D3(BJ)": 5.98}, "band_edges_from_the_vacuum_eV": {"r²SCAN+rVV10": {"highest_filled": -7.01, "lowest_empty": -2.15}, "HSE06-D3(BJ)": {"highest_filled": -7.74, "lowest_empty": -1.76}}, "dipole_e_Å": 0.01}, {"state": "the arriving gas", "is": "a molecule of NiC₁₀H₁₀", "lengths_Å": {"Ni127–C128": 2.17, "Ni127–C129": 2.17, "Ni127–C130": 2.17, "Ni127–C131": 2.17, "Ni127–C132": 2.17}, "bonded_neighbours_Å": {"Ni127": "10 C at 2.17 to 2.17", "C128": "H133 1.08, C129 1.42, C132 1.42, Ni127 2.17", "C129": "H134 1.08, C128 1.42, C130 1.42, Ni127 2.17", "C130": "H135 1.08, C129 1.42, C131 1.42, Ni127 2.17", "C131": "H136 1.08, C132 1.42, C130 1.42, Ni127 2.17", "C132": "H137 1.08, C131 1.42, C128 1.42, Ni127 2.17"}, "bader_charges_e": {"Ni127": 0.83, "C128": -0.12, "C129": -0.12, "C130": -0.12, "C131": -0.12, "C132": -0.12}, "moments_muB": {"molecule": 2.0, "Ni127": 1.23}, "homo_lumo_gap_eV": {"r²SCAN+rVV10": 1.9, "HSE06-D3(BJ)": 3.51}}, {"state": "the adsorbed complex", "is": "a minimum off the path, the lowest that was found with the gas whole, which may lie at another site", "energy_eV": -0.92, "lengths_Å": {"Ni127–C128": 2.16, "Ni127–C129": 2.16, "Ni127–C130": 2.18, "Ni127–C131": 2.2, "Ni127–C132": 2.17, "C131–Hf107": 2.79, "H136–Hf107": 2.78}, "bonded_neighbours_Å": {"Hf107": "O83 2.04, O96 2.05, O85 2.14, O116 2.16, O109 2.19, O114 2.21, C131 2.79", "Ni127": "10 C at 2.15 to 2.20", "C128": "H133 1.08, C132 1.41, C129 1.42, Ni127 2.16", "C129": "H134 1.08, C130 1.42, C128 1.42, Ni127 2.16", "C130": "H135 1.08, C129 1.42, C131 1.43, Ni127 2.18", "C131": "H136 1.08, C130 1.43, C132 1.43, Ni127 2.20, Hf107 2.79", "C132": "H137 1.08, C128 1.41, C131 1.43, Ni127 2.17", "H136": "C131 1.08"}, "bader_charges_e": {"Hf107": 2.71, "Ni127": 0.84, "C128": -0.1, "C129": -0.13, "C130": -0.15, "C131": -0.26, "C132": -0.13, "H136": 0.07, "sum over the atoms from the gas": 0.07}, "moments_muB": {"cell": 2.0, "Ni127": 1.23}, "gap_eV": {"r²SCAN+rVV10": 1.69, "HSE06-D3(BJ)": 3.26}, "dipole_e_Å": 0.36, "other_bonds_since_the_reactants": "Hf107–C131 formed"}, {"state": "the path's start", "is": "a minimum", "energy_eV": -0.45, "lengths_Å": {"H124–C128": 3.72, "Ni127–O121": 4.09, "O121–H124": 0.96, "Ni127–O109": 4.27, "Ni127–C128": 2.21, "Ni127–C129": 2.16, "Ni127–C130": 2.14, "Ni127–C131": 2.17, "Ni127–C132": 2.22}}, {"state": "saddle 1", "is": "a saddle", "energy_eV": 0.17, "lengths_Å": {"H124–C128": 3.47, "Ni127–O121": 3.3, "O121–H124": 0.96, "Ni127–O109": 3.36, "Ni127–C128": 2.17, "Ni127–C129": 2.13, "Ni127–C130": 2.1, "Ni127–C131": 2.13, "Ni127–C132": 2.17}, "angles_deg": {"O121–H124–C128": 80, "Ni127–C128–H124": 78, "H124–O121–Ni127": 107, "C128–Ni127–O121": 75, "C129–Ni127–O121": 84, "C130–Ni127–O121": 122, "C131–Ni127–O121": 139, "C132–Ni127–O121": 105}, "imaginary_wavenumber_per_cm": 125, "bonded_neighbours_Å": {"O109": "Hf100 2.14, Hf107 2.15, Hf97 2.18", "O121": "H124 0.96, Hf97 2.02", "H124": "O121 0.96", "Ni127": "C139 2.07, C140 2.08, C130 2.10, C131 2.13, C129 2.13, C132 2.17, C128 2.17", "C128": "H133 1.08, C129 1.42, C132 1.43, Ni127 2.17", "C129": "H134 1.08, C128 1.42, C130 1.43, Ni127 2.13", "C130": "H135 1.08, C131 1.42, C129 1.43, Ni127 2.10", "C131": "H136 1.08, C132 1.42, C130 1.42, Ni127 2.13", "C132": "H137 1.08, C131 1.42, C128 1.43, Ni127 2.17"}, "bader_charges_e": {"O109": -1.36, "O121": -1.24, "H124": 0.56, "Ni127": 0.81, "C128": -0.12, "C129": -0.11, "C130": -0.12, "C131": -0.1, "C132": -0.15}, "moments_muB": {"cell": 2.0, "Ni127": 1.25, "C141": 0.19, "C138": 0.18}, "gap_eV": {"r²SCAN+rVV10": 1.21, "HSE06-D3(BJ)": 2.67}, "dipole_e_Å": 0.07, "other_bonds_since_the_reactants": "Ni127–C138, Ni127–C141 and Ni127–C142 parted"}, {"state": "intermediate 1", "is": "a minimum", "energy_eV": -0.1, "lengths_Å": {"H124–C128": 3.02, "Ni127–O121": 2.1, "O121–H124": 0.96, "Ni127–O109": 3.02, "Ni127–C128": 2.25, "Ni127–C129": 2.19, "Ni127–C130": 2.16, "Ni127–C131": 2.17, "Ni127–C132": 2.22}, "other_bonds_since_the_reactants": "Ni127–C138, Ni127–C141 and Ni127–C142 parted"}, {"state": "intermediate 2", "is": "a minimum", "energy_eV": -1.16, "lengths_Å": {"H124–C128": 2.51, "Ni127–O121": 1.89, "O121–H124": 0.97, "Ni127–O109": 1.91, "Ni127–C128": 4.9, "Ni127–C129": 5.75, "Ni127–C130": 5.69, "Ni127–C131": 4.76, "Ni127–C132": 4.2}, "bonded_neighbours_Å": {"O109": "Ni127 1.91, Hf107 2.19, Hf100 2.26, Hf97 2.27", "O121": "H124 0.97, Ni127 1.89, Hf97 2.08", "H124": "O121 0.97", "Ni127": "O121 1.89, O109 1.91, C141 2.08, C140 2.10, C138 2.11, C139 2.12, C142 2.16", "C128": "H133 1.08, C132 1.39, C129 1.44", "C129": "H134 1.09, C130 1.43, C128 1.44, Hf108 2.47", "C130": "H135 1.08, C131 1.39, C129 1.43", "C131": "H136 1.08, C130 1.39, C132 1.43", "C132": "H137 1.08, C128 1.39, C131 1.43"}, "bader_charges_e": {"O109": -1.33, "O121": -1.24, "H124": 0.6, "Ni127": 0.86, "C128": -0.1, "C129": -0.29, "C130": -0.07, "C131": -0.1, "C132": -0.1}, "gap_eV": {"r²SCAN+rVV10": 1.55, "HSE06-D3(BJ)": 3.2}, "dipole_e_Å": 0.04, "other_bonds_since_the_reactants": "Hf108–C129 formed"}, {"state": "saddle 2", "is": "a saddle", "energy_eV": 0.1, "lengths_Å": {"H124–C128": 1.43, "Ni127–O121": 1.88, "O121–H124": 1.21, "Ni127–O109": 1.91, "Ni127–C128": 4.21, "Ni127–C129": 4.77, "Ni127–C130": 4.92, "Ni127–C131": 4.6, "Ni127–C132": 4.2}, "angles_deg": {"O121–H124–C128": 175, "Ni127–C128–H124": 16, "H124–O121–Ni127": 134, "C128–Ni127–O121": 26, "C129–Ni127–O121": 31, "C130–Ni127–O121": 47, "C131–Ni127–O121": 55, "C132–Ni127–O121": 45}, "imaginary_wavenumber_per_cm": 1022, "bonded_neighbours_Å": {"O109": "Ni127 1.91, Hf107 2.18, Hf100 2.22, Hf97 2.27", "O121": "H124 1.21, Ni127 1.88, Hf97 2.00", "H124": "O121 1.21", "Ni127": "O121 1.88, O109 1.91, C141 2.05, C140 2.09, C139 2.11, C138 2.12, C142 2.15", "C128": "H133 1.10, C132 1.45, C129 1.45", "C129": "H134 1.08, C130 1.38, C128 1.45", "C130": "H135 1.08, C129 1.38, C131 1.43", "C131": "H136 1.08, C132 1.38, C130 1.43", "C132": "H137 1.08, C131 1.38, C128 1.45"}, "bader_charges_e": {"O109": -1.34, "O121": -1.2, "H124": 0.47, "Ni127": 0.82, "C128": -0.19, "C129": -0.09, "C130": -0.06, "C131": -0.06, "C132": -0.06}, "gap_eV": {"r²SCAN+rVV10": 1.44, "HSE06-D3(BJ)": 2.85}, "dipole_e_Å": -0.25}, {"state": "the path's end", "is": "a minimum", "energy_eV": -0.46, "lengths_Å": {"H124–C128": 1.1, "Ni127–O121": 1.85, "O121–H124": 2.3, "Ni127–O109": 1.91, "Ni127–C128": 4.72, "Ni127–C129": 5.93, "Ni127–C130": 6.42, "Ni127–C131": 5.74, "Ni127–C132": 4.66}, "bonded_neighbours_Å": {"O109": "Ni127 1.91, Hf107 2.17, Hf100 2.21, Hf97 2.29", "O121": "Ni127 1.85, Hf97 1.94", "H124": "C128 1.10", "Ni127": "O121 1.85, O109 1.91, C141 2.05, C140 2.07, C138 2.12, C139 2.13, C142 2.16", "C128": "H124 1.10, H133 1.11, C132 1.49, C129 1.50", "C129": "H134 1.08, C130 1.35, C128 1.50", "C130": "H135 1.08, C129 1.35, C131 1.46", "C131": "H136 1.08, C132 1.35, C130 1.46", "C132": "H137 1.08, C131 1.35, C128 1.49"}, "bader_charges_e": {"O109": -1.33, "O121": -1.18, "H124": 0.08, "Ni127": 0.82, "C128": -0.05, "C129": -0.07, "C130": -0.04, "C131": -0.04, "C132": -0.04}, "gap_eV": {"r²SCAN+rVV10": 1.53, "HSE06-D3(BJ)": 3.48}, "dipole_e_Å": 0.11}, {"state": "the surface after the step", "is": "a minimum", "lengths_Å": {"Ni127–O121": 1.85, "Ni127–O109": 1.89}, "bonded_neighbours_Å": {"O109": "Ni127 1.89, Hf107 2.16, Hf100 2.21, Hf97 2.29", "O121": "Ni127 1.85, Hf97 1.94", "Ni127": "O121 1.85, O109 1.89, C141 2.04, C140 2.05, C138 2.11, C139 2.12, C142 2.17"}, "bader_charges_e": {"O109": -1.33, "O121": -1.18, "Ni127": 0.81}, "gap_eV": {"r²SCAN+rVV10": 1.52, "HSE06-D3(BJ)": 3.49}, "band_edges_from_the_vacuum_eV": {"r²SCAN+rVV10": {"highest_filled": -4.43, "lowest_empty": -2.91}, "HSE06-D3(BJ)": {"highest_filled": -5.46, "lowest_empty": -1.97}}, "dipole_e_Å": 0.12}, {"state": "the leaving gas", "is": "a molecule of C₅H₆", "lengths_Å": {"H124–C128": 1.1}, "bonded_neighbours_Å": {"H124": "C128 1.10", "C128": "H133 1.10, H124 1.10, C132 1.50, C129 1.50", "C129": "H134 1.08, C130 1.35, C128 1.50", "C130": "H135 1.08, C129 1.35, C131 1.46", "C131": "H136 1.08, C132 1.35, C130 1.46", "C132": "H137 1.08, C131 1.35, C128 1.50"}, "bader_charges_e": {"H124": 0.03, "C128": 0.02, "C129": -0.05, "C130": -0.04, "C131": -0.04, "C132": -0.05}, "homo_lumo_gap_eV": {"r²SCAN+rVV10": 4.15, "HSE06-D3(BJ)": 5.0}}]}, "structures": {"about": "Positions in Å of the reacting groups and the atoms that hold them, with the vacuum along +z. The slab is periodic in its plane, so two bonded atoms may be printed a cell apart. The minima and saddles are r²SCAN+rVV10's.", "the path's start": "Hf97 -3.61 9.29 14.81; Hf100 -1.11 6.88 14.83; Hf107 -0.60 10.82 15.05; O109 -1.53 8.91 15.35; O121 -3.81 8.92 16.78; H124 -4.56 9.23 17.29; Ni127 -0.83 9.37 19.54; C128 -1.79 11.21 18.79; C129 -2.32 10.84 20.05; C130 -1.27 10.87 21.00; C131 -0.08 11.25 20.32; C132 -0.40 11.46 18.95; H133 -2.35 11.28 17.87; H134 -3.35 10.57 20.25; H135 -1.35 10.64 22.05; H136 0.90 11.36 20.76; H137 0.30 11.77 18.19; C138 0.66 7.78 19.49; C139 0.01 7.90 18.23; C140 -1.37 7.62 18.42; C141 -1.57 7.33 19.80; C142 -0.32 7.44 20.46; H143 1.71 7.95 19.68; H144 0.48 8.20 17.31; H145 -2.16 7.72 17.69; H146 -2.52 7.11 20.27; H147 -0.14 7.30 21.51", "saddle 1": "Hf97 -3.60 9.29 14.80; Hf100 -1.11 6.87 14.84; Hf107 -0.60 10.82 15.07; O109 -1.54 8.91 15.36; O121 -3.83 8.92 16.77; H124 -4.59 9.24 17.28; Ni127 -1.17 9.41 18.66; C128 -2.14 11.36 18.53; C129 -2.47 10.72 19.75; C130 -1.25 10.49 20.46; C131 -0.18 11.00 19.68; C132 -0.72 11.53 18.48; H133 -2.84 11.66 17.77; H134 -3.45 10.43 20.07; H135 -1.16 9.99 21.42; H136 0.87 10.96 19.94; H137 -0.15 12.05 17.72; C138 0.59 7.39 19.23; C139 -0.12 7.75 18.04; C140 -1.50 7.40 18.26; C141 -1.58 6.85 19.57; C142 -0.30 6.84 20.15; H143 1.65 7.55 19.38; H144 0.35 8.04 17.11; H145 -2.31 7.43 17.54; H146 -2.50 6.53 20.05; H147 -0.06 6.51 21.15", "saddle 2": "Hf97 -3.65 9.31 14.77; Hf100 -1.11 6.83 14.87; Hf107 -0.58 10.88 15.05; O109 -1.51 8.94 15.43; O121 -3.75 8.93 16.73; H124 -4.72 9.29 17.36; Ni127 -2.00 8.42 17.20; C128 -5.92 9.73 18.00; C129 -6.65 8.50 18.26; C130 -6.33 8.07 19.52; C131 -5.49 9.04 20.14; C132 -5.28 10.07 19.25; H133 -6.31 10.54 17.37; H134 -7.40 8.06 17.61; H135 -6.67 7.15 19.98; H136 -5.08 8.97 21.14; H137 -4.67 10.95 19.40; C138 -0.20 8.15 18.27; C139 -0.74 6.87 17.88; C140 -2.02 6.76 18.47; C141 -2.27 7.98 19.18; C142 -1.11 8.80 19.12; H143 0.75 8.54 17.93; H144 -0.17 6.09 17.38; H145 -2.72 5.94 18.36; H146 -3.21 8.24 19.66; H147 -0.99 9.78 19.57", "the path's end": "Hf97 -3.66 9.29 14.81; Hf100 -1.11 6.84 14.86; Hf107 -0.58 10.88 15.04; O109 -1.48 8.94 15.42; O121 -3.75 8.68 16.65; H124 -5.62 9.73 17.49; Ni127 -2.00 8.41 17.17; C128 -6.10 10.60 17.95; C129 -7.43 10.32 18.58; C130 -7.37 10.64 19.89; C131 -6.03 11.13 20.20; C132 -5.28 11.11 19.09; H133 -6.16 11.41 17.20; H134 -8.28 9.91 18.05; H135 -8.17 10.55 20.61; H136 -5.71 11.46 21.18; H137 -4.25 11.42 18.98; C138 -0.19 8.18 18.25; C139 -0.76 6.89 18.00; C140 -2.05 6.89 18.58; C141 -2.25 8.18 19.20; C142 -1.08 8.95 19.05; H143 0.76 8.52 17.86; H144 -0.23 6.06 17.54; H145 -2.77 6.09 18.53; H146 -3.17 8.50 19.67; H147 -0.91 9.95 19.40"}, "notes_on_the_results": {"doubts": ["The path's start lies 0.47 eV above the adsorbed complex. No path up to it was converged, so a higher saddle may lie there. Or a much easier way may start from that complex.", "The total spin changes between intermediate 1 and intermediate 2. The crossing between the spin states wasn't calculated, and may lie higher or slow the step.", "At saddle 1 none of the step's own bonds is clearly forming or breaking: each is either well beyond a bond's length or little changed by the unstable mode, in which Ni127 moves most. So it's either a very loose saddle or that of another motion on the way, such as a group's turning. Values that rest on it are this path's, and a better path may lie lower.", "The barrier counts from a well 0.24 eV below the whole adsorbed gas, in which a ligand has passed to the surface (Hf108–C129 formed). It isn't that of a direct exchange.", "The single point of the surface after the step has a force of 0.14 eV/Å, where the run that made its structure had 0.02."]}, "run_times": ["search for the step's paths with the learned potential PET-MAD and D3(BJ), 2 runs (147 atoms): 7,690 to 9,490 s each on 16 vCPUs (AMD EPYC).", "first guesses at the step's saddles with the learned potential PET-MAD and D3(BJ), 2 runs (147 atoms): 666 to 824 s each on 16 vCPUs (AMD EPYC).", "searches for saddles and their ends with a learned potential, and not DFT, 6 runs (147 atoms): 24 to 505 s each on one shared H100.", "turning groups about their bonds, with no energies, 2 runs: 3 to 5 s each on 4 vCPUs (AMD EPYC, Intel Xeon).", "relaxations with a learned potential, and not DFT, 3 runs (136 to 147 atoms): 38 to 53 s each on one shared H100.", "checks of the proposed structures with the learned potential PET-MAD and D3(BJ), 3 runs (147 atoms): 78 to 495 s each on 8 vCPUs (AMD EPYC, Intel Xeon).", "r²SCAN+rVV10 relaxation in our DFT code, with the learned potential PET-MAD choosing the steps, 16 runs (126 to 147 atoms): 46 to 1,192 s each on 16 vCPUs (AMD EPYC, Intel Xeon).", "r²SCAN+rVV10 single point in our DFT code, with a search for lower electronic states, 28 runs (126 to 147 atoms): 105 to 937 s each on 16 vCPUs (AMD EPYC, Intel Xeon, Intel Xeon 6975P-C, Intel Xeon Platinum 8488C).", "r²SCAN+rVV10 relaxation of a molecule in our DFT code, with the learned potential PET-MAD choosing the steps (21 atoms): 54 s on 16 vCPUs (AMD EPYC).", "r²SCAN+rVV10 single point of a molecule in our DFT code, with a search for lower electronic states (21 atoms): 27 s on 16 vCPUs (AMD EPYC).", "r²SCAN+rVV10 search for saddles and their ends in our DFT code, with the learned potential PET-MAD choosing the steps, 4 runs (147 atoms): 7,744 to 14,564 s each on 16 vCPUs (AMD EPYC, Intel Xeon).", "search for the lowest product with the learned potential PET-MAD and D3(BJ) (147 atoms): 887 s on 16 vCPUs (AMD EPYC).", "r²SCAN+rVV10 relaxation of a molecule in our DFT code, with the learned potential PET-MAD choosing the steps, 3 runs (11 atoms): 23 to 42 s each on 8 vCPUs (AMD EPYC).", "r²SCAN+rVV10 single point of a molecule in our DFT code, with a search for lower electronic states, 3 runs (11 atoms): 53 to 65 s each on 8 vCPUs (AMD EPYC, AMD EPYC 9755, Intel Xeon).", "rev-vdW-DF2 single point in our DFT code, with a search for lower electronic states, 3 runs (126 to 147 atoms): 72 to 584 s each on 16 vCPUs (AMD EPYC, Intel Xeon).", "RPBE single point in our DFT code, with a search for lower electronic states, 3 runs (126 to 147 atoms): 60 to 196 s each on 16 vCPUs (AMD EPYC).", "HSE06-D3(BJ) single point in our DFT code, with a search for lower electronic states (136 atoms): 45 s on one H100.", "ωB97M-V single point in our DFT code, with a search for lower electronic states (136 atoms): 103 s on one H100.", "rev-vdW-DF2 single point of a molecule in our DFT code, with a search for lower electronic states (21 atoms): 41 s on 16 vCPUs (Intel Xeon).", "RPBE single point of a molecule in our DFT code, with a search for lower electronic states (21 atoms): 28 s on 16 vCPUs (AMD EPYC).", "HSE06-D3(BJ) single point of a molecule in our DFT code, with a search for lower electronic states (21 atoms): 16 s on one H100.", "ωB97M-V single point of a molecule in our DFT code, with a search for lower electronic states (21 atoms): 22 s on one H100.", "rev-vdW-DF2 single point of a molecule in our DFT code, with a search for lower electronic states, 2 runs (11 atoms): 20 to 22 s each on 8 vCPUs (AMD EPYC, AMD EPYC 9755).", "RPBE single point of a molecule in our DFT code, with a search for lower electronic states, 2 runs (11 atoms): 8 to 13 s each on 8 vCPUs (AMD EPYC).", "HSE06-D3(BJ) single point of a molecule in our DFT code, with a search for lower electronic states, 2 runs (11 atoms): 17 to 25 s each on 8 vCPUs (AMD EPYC).", "ωB97M-V single point of a molecule in our DFT code, with a search for lower electronic states, 2 runs (11 atoms): 48 to 72 s each on 8 vCPUs (AMD EPYC).", "HSE06-D3(BJ) single point in our DFT code, with a search for lower electronic states (126 atoms): 18 s on one H200.", "ωB97M-V single point in our DFT code, with a search for lower electronic states (126 atoms): 56 s on one H200.", "rev-vdW-DF2 single points on 6 structures in our DFT code, with a search for lower electronic states (147 atoms): 3,217 s on 16 vCPUs (Intel Xeon).", "RPBE single points on 6 structures in our DFT code, with a search for lower electronic states (147 atoms): 3,367 s on 16 vCPUs (Intel Xeon).", "HSE06-D3(BJ) single points on 6 structures in our DFT code, with a search for lower electronic states (147 atoms): 247 s on one H100.", "ωB97M-V single points on 6 structures in our DFT code, with a search for lower electronic states (147 atoms): 612 s on one H100.", "r²SCAN+rVV10 force constants by finite differences in our DFT code, 15 runs (21 to 147 atoms): 440 to 8,861 s each on 16 vCPUs (AMD EPYC, Intel Xeon, Intel Xeon 6975P-C).", "r²SCAN+rVV10 force constants by finite differences in our DFT code, 2 runs (11 atoms): 309 to 353 s each on 8 vCPUs (AMD EPYC 9755).", "rev-vdW-DF2 single points on 5 structures in our DFT code, with a search for lower electronic states (147 atoms): 1,108 s on 16 vCPUs (Intel Xeon 6975P-C).", "RPBE single points on 5 structures in our DFT code, with a search for lower electronic states (147 atoms): 1,761 s on 16 vCPUs (Intel Xeon Platinum 8488C).", "HSE06-D3(BJ) single points on 5 structures in our DFT code, with a search for lower electronic states (147 atoms): 234 s on one H100.", "ωB97M-V single points on 5 structures in our DFT code, with a search for lower electronic states (147 atoms): 434 s on one H100.", "HSE06-D3(BJ) single point in our DFT code, with a search for lower electronic states (147 atoms): 1,394 s on 16 vCPUs (AMD EPYC 9755)."]}